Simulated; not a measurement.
{"formula": "Na5Tm4Si4O16F", "space_group": "I-4", "property": "Bader charges", "method": {"name": "r²SCAN, with Bader's analysis of the density", "program": "our DFT code", "known_error": "In our tests on ten compounds of lanthanides with 4f in the core, our DFT code's charge on the lanthanide was 0.03 to 0.08 e higher than VASP's, and no other element's differed by more."}, "notes": ["A Bader charge is not an oxidation state: in a salt it's usually smaller, and in an alloy it also counts how the atoms share the space.", "Our own script averages the atoms' charges, and gives any maximum of the density on a bond between two like atoms of a non-metal or metalloid to those atoms.", "The remaining notes are on the crystal's structure and ground state.", "Tm is calculated as trivalent, with its 4f electrons held in the core, so their moment and levels are left out. Its PAW file is pslibrary's, regenerated with an added f projector that was set by agreement with VASP.", "Tm's empty 4f level may really lie below the conduction band, and narrow the gap.", "The gap in r²SCAN is usually too narrow, unless a real 4f level lies inside it."], "values": {"mean_charges_e": {"Na": 0.89, "Tm": 2.26, "Si": 3.3, "O": -1.61, "F": -0.85}, "mean_basin_volumes_Å3": {"Na": 8.3, "Tm": 11.8, "Si": 2.7, "O": 14.9, "F": 11.2}}, "structure": {"cell": {"a": 11.402, "c": 5.354}, "sites": [["Na", "2a", 0, 0, 0], ["Na", "8g", 0.0894, 0.3949, 0.4917], ["Tm", "8g", 0.115, 0.8187, 0.4755], ["Si", "8g", 0.1045, 0.2468, 0.9883], ["O", "8g", 0.0329, 0.205, 0.7405], ["O", "8g", 0.0489, 0.1851, 0.2347], ["O", "8g", 0.1112, 0.3886, 0.0151], ["O", "8g", 0.204, 0.7617, 0.0724], ["F", "2b", 0, 0, 0.5]], "relaxed_in": "r²SCAN", "starting_structure": "a calculated one from the Materials Project"}, "ground_state": {"method": "r²SCAN", "program": "our DFT code", "energy_above_hull_meV_per_atom": 7, "magnetic_order_without_4f_moments": "none"}, "run_times": {"this_property": ["Our DFT code, r²SCAN single point with Bader charges (30 atoms, 160 k-points): 22 s on 16 vCPUs (AMD EPYC)."]}}